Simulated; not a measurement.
{"material": "amorphous SiO₂/largely crystalline HfO₂ with an oxide layer of 75% Ta and 25% In", "family": "dipole layers between amorphous silica and largely crystalline hafnia", "design": {"dopant": "In", "codopant": "Ta", "share": 75}, "added_cations_1e14_per_cm2": {"In": 1.81, "Ta": 5.44}, "method": "Learned potentials made this structure. NEP89 quenched the two films, and PET-MAD relaxed them, and then, with every mass set to 25 u, melted the middle of the stack at 5000 K, held it at 3200 K for 4.5 ps, cooled it to 1400 K in 9 ps and then to 100 K, and relaxed it. r²SCAN at 500 eV (PAW, Γ point, dipole correction) then relaxed it for up to 12 steps, towards 0.12 eV/Å. Atoms tagged 0 stayed where the potentials put them, and those tagged 2 moved as one body. The undoped stacks' and crystalline oxides' values were calculated beforehand in the DFT code, with the same PAW files. A threshold shift is the vacuum step of a blank, which is the same stack with a layer of HfO₂, less this stack's.", "check_against_measurements": "This method missed its check: for six elements, differences between mean shifts were 0.32 V off, where 0.25 was allowed and predicting no change gives 0.44. That supports a large change's direction, and not its size. The other quantities are unchecked. No measured shift was compared for In.", "limits": "There is no silicon channel, gate metal or fixed charge, and the layer was put at the interface by hand. The potentials have no explicit long-range electrostatics. PET-MAD's energies favour large dipoles more than r²SCAN's do, so it probably exaggerates differences between layers. The slab's free faces can set its gap. The melt's height is fixed by an assumed volume for each oxide, which the added thickness mostly repeats.", "note": "This is one small glass. Its step scatters from glass to glass by 0.6 to 1.2 V, depending on the layer, so only the mean of many is a prediction. A state's shares are as the DFT code divides it among the atoms, and another division would give other shares.", "zero_of_the_shifts": "The blank only adds HfO₂ to HfO₂, which should shift nothing, yet its vacuum step lies 0.26 ± 0.05 V from that of the stack with no layer, for an unknown cause. So the zero of these shifts is unsure by about that much, and those from the blank were mostly more negative than the measured ones. This layer's mean shift is negative from the blank and positive from the stack with no layer, so the calculation doesn't show which way it moves a threshold.", "threshold_shift_of_all_cells_V": {"mean": -0.148, "standard_error": 0.063, "cells": 125, "mean_from_the_stack_with_no_layer": 0.108}, "r2SCAN": {"vacuum_step_hafnia_less_silica_eV": -0.876, "slab_gap_eV": 3.184, "highest_filled_state_shares": {"O": 0.95, "Si": 0.0, "Hf": 0.05, "In": 0.0, "Ta": 0.0}, "lowest_empty_state_shares": {"O": 0.47, "Si": 0.03, "Hf": 0.03, "In": 0.41, "Ta": 0.06}, "threshold_shift_V": -0.683, "largest_force_left_eV_per_angstrom": 0.096, "dopants": {"In": {"effective_coordination_number": 3.52, "oxygen_bond_angstrom": 2.055, "share_of_its_oxygens_on_Si": 0.14, "share_of_its_oxygens_on_Hf": 0.29}, "Ta": {"effective_coordination_number": 5.07, "oxygen_bond_angstrom": 1.954, "share_of_its_oxygens_on_Si": 0.08, "share_of_its_oxygens_on_Hf": 0.72}}, "Si_O_Si_bridges": 44, "oxygens_on_one_Si": 8, "O_O_bonds": 0}, "structure_from_the_learned_potentials": {"cell_angstrom": [10.5, 10.5, 30.0], "elements": "O O Si O O O O Si Si O O Si O O O Si O O Si Si Si O O Si O O O Si O O Si Si O O O O O Si Si O O O Si Si O O Si O O Si O O O O O O O O O Si O Si Si O O O O Si Si O O Si O Hf O Hf O Hf Hf O O Hf Hf O O O O Hf O O O O O O O Hf O Hf O Hf O Hf O O Hf O O Hf O O O Hf O Hf O O O O O Hf O O O Hf O O O O Hf Hf O Hf Hf Hf O O O Hf O O O O O Hf O O O O In O Ta Ta O O O O Ta O O O Ta O Ta O Ta O O O In O", "tags": "01110100010100111001001000001100110001001010111011101010000110101111011111221112112122221122211211111212211122222222111112111212122112122221122211111111111111111111111111", "positions_angstrom": [[2.293, 9.936, 7.379], [7.703, 0.585, 10.38], [3.834, 5.722, 12.078], [2.677, 5.464, 10.964], [10.026, 10.475, 7.584], [9.152, 7.526, 12.187], [7.614, 9.796, 6.276], [3.198, 8.731, 6.785], [0.568, 2.601, 8.852], [3.986, 1.651, 12.82], [9.346, 1.275, 5.488], [3.983, 0.193, 11.95], [1.461, 1.271, 8.86], [9.196, 4.045, 5.619], [6.12, 3.042, 12.154], [6.378, 5.813, 9.957], [6.748, 7.322, 13.263], [6.15, 9.936, 8.431], [1.002, 10.329, 8.279], [7.474, 3.771, 11.649], [3.392, 6.002, 7.661], [3.493, 7.612, 7.938], [7.979, 5.113, 12.457], [0.441, 7.893, 5.985], [5.853, 1.203, 6.47], [0.282, 7.858, 7.626], [1.754, 5.787, 7.728], [6.083, 5.442, 6.927], [7.306, 6.955, 10.609], [4.98, 0.404, 10.665], [0.398, 6.431, 8.437], [9.341, 2.633, 6.408], [7.116, 4.362, 10.16], [3.828, 3.107, 10.631], [2.081, 8.043, 5.713], [0.166, 2.857, 7.31], [4.703, 9.292, 6.303], [2.938, 4.251, 9.902], [6.062, 10.117, 6.815], [10.09, 9.16, 5.403], [3.992, 4.306, 12.946], [6.029, 2.026, 8.93], [2.649, 4.988, 17.489], [9.2, 10.286, 6.179], [0.908, 9.437, 9.62], [1.456, 3.769, 9.5], [0.985, 9.838, 11.182], [9.614, 5.577, 7.841], [10.19, 0.347, 11.467], [4.519, 3.01, 12.098], [9.726, 2.263, 9.669], [6.267, 6.156, 8.37], [3.357, 8.713, 15.144], [4.55, 5.86, 6.46], [2.412, 0.015, 11.563], [10.116, 6.56, 5.473], [7.469, 5.895, 6.153], [5.995, 3.833, 6.93], [8.076, 2.392, 7.388], [6.227, 0.568, 9.638], [4.624, 9.54, 12.814], [9.087, 5.544, 6.264], [9.068, 1.376, 10.847], [3.85, 4.76, 8.631], [0.967, 8.373, 11.912], [0.298, 5.626, 12.324], [5.128, 5.837, 11.058], [0.088, 7.031, 11.588], [6.465, 2.39, 7.413], [8.616, 2.624, 11.837], [0.223, 6.675, 9.996], [7.746, 6.754, 12.164], [6.444, 4.423, 21.011], [8.055, 0.552, 20.421], [4.682, 0.504, 22.587], [8.174, 1.765, 24.166], [6.324, 4.228, 16.915], [2.978, 8.599, 19.256], [5.698, 6.37, 17.195], [6.42, 2.916, 24.595], [4.728, 6.551, 15.465], [9.885, 8.632, 19.363], [9.92, 4.351, 23.064], [9.77, 1.997, 20.239], [4.682, 5.753, 22.582], [9.927, 0.475, 24.54], [1.171, 0.509, 22.583], [4.676, 7.013, 24.163], [2.848, 1.773, 20.762], [1.5, 4.82, 18.69], [9.93, 8.166, 24.593], [8.178, 8.481, 22.78], [4.679, 8.48, 22.775], [6.37, 10.097, 20.962], [2.798, 0.922, 16.028], [4.675, 1.766, 24.166], [6.652, 1.61, 19.426], [1.532, 5.865, 20.527], [5.26, 1.163, 16.822], [4.698, 5.088, 20.161], [8.469, 4.422, 18.665], [1.172, 1.766, 24.165], [10.14, 4.8, 20.674], [1.171, 3.233, 22.773], [1.173, 7.016, 24.16], [4.057, 10.468, 18.697], [1.752, 5.244, 14.463], [10.307, 3.538, 18.928], [6.431, 0.475, 24.538], [4.674, 3.227, 22.771], [2.924, 5.724, 24.525], [9.927, 9.603, 23.067], [8.17, 5.759, 22.583], [2.923, 4.346, 23.061], [8.172, 3.232, 22.776], [1.166, 5.756, 22.58], [7.799, 2.209, 17.023], [1.24, 2.007, 18.542], [4.654, 8.206, 17.768], [5.141, 8.138, 14.122], [3.434, 6.826, 20.157], [2.924, 8.163, 24.591], [3.103, 9.71, 20.928], [4.551, 0.851, 20.434], [1.135, 7.66, 19.752], [6.425, 5.724, 24.539], [7.711, 6.372, 16.525], [6.424, 8.165, 24.597], [10.38, 4.433, 13.829], [6.43, 9.599, 23.069], [8.182, 0.508, 22.585], [1.073, 0.98, 20.537], [7.973, 5.558, 20.252], [6.423, 4.35, 23.066], [9.854, 9.933, 20.98], [9.922, 2.917, 24.593], [2.924, 0.474, 24.534], [8.176, 7.013, 24.167], [2.923, 2.915, 24.591], [2.89, 3.702, 16.594], [1.073, 10.076, 19.105], [1.176, 8.483, 22.769], [9.921, 5.725, 24.535], [2.927, 9.599, 23.066], [5.756, 9.366, 15.619], [10.404, 0.449, 16.433], [2.911, 4.484, 20.991], [10.016, 7.796, 17.522], [2.515, 2.747, 14.883], [10.082, 3.613, 16.944], [1.445, 0.518, 17.342], [8.39, 4.26, 16.37], [8.722, 7.35, 20.166], [0.614, 7.732, 14.953], [2.352, 9.261, 17.308], [8.523, 10.076, 18.675], [2.325, 6.951, 14.996], [8.535, 3.565, 14.689], [3.549, 6.912, 13.131], [2.222, 6.406, 16.795], [4.249, 9.814, 16.669], [9.674, 5.613, 15.353], [9.356, 7.493, 15.886], [4.754, 3.142, 19.194], [5.965, 2.523, 17.843], [8.446, 9.071, 15.524], [0.899, 2.769, 13.76], [6.273, 6.193, 19.232], [8.343, 0.263, 16.671], [4.102, 5.368, 18.129]]}, "structure_after_r2SCAN": {"cell_angstrom": [10.5, 10.5, 30.0], "elements": "O O Si O O O O Si Si O O Si O O O Si O O Si Si Si O O Si O O O Si O O Si Si O O O O O Si Si O O O Si Si O O Si O O Si O O O O O O O O O Si O Si Si O O O O Si Si O O Si O Hf O Hf O Hf Hf O O Hf Hf O O O O Hf O O O O O O O Hf O Hf O Hf O Hf O O Hf O O Hf O O O Hf O Hf O O O O O Hf O O O Hf O O O O Hf Hf O Hf Hf Hf O O O Hf O O O O O Hf O O O O In O Ta Ta O O O O Ta O O O Ta O Ta O Ta O O O In O", "tags": "01110100010100111001001000001100110001001010111011101010000110101111011111221112112122221122211211111212211122222222111112111212122112122221122211111111111111111111111111", "positions_angstrom": [[2.293, 9.936, 7.379], [7.724, 0.56, 10.361], [3.961, 5.715, 12.048], [2.768, 5.469, 10.967], [10.026, 10.475, 7.584], [9.275, 7.447, 12.216], [7.614, 9.796, 6.276], [3.198, 8.731, 6.785], [0.568, 2.601, 8.852], [4.054, 1.652, 12.816], [9.346, 1.275, 5.488], [4.029, 0.181, 11.943], [1.461, 1.271, 8.86], [9.196, 4.045, 5.619], [6.186, 2.974, 12.042], [6.486, 5.79, 9.934], [6.882, 7.324, 13.195], [6.15, 9.936, 8.431], [1.002, 10.329, 8.279], [7.548, 3.731, 11.596], [3.392, 6.002, 7.661], [3.493, 7.612, 7.938], [7.992, 5.067, 12.422], [0.441, 7.893, 5.985], [5.853, 1.203, 6.47], [0.282, 7.858, 7.626], [1.754, 5.787, 7.728], [6.083, 5.442, 6.927], [7.447, 6.916, 10.564], [4.993, 0.422, 10.646], [0.398, 6.431, 8.437], [9.341, 2.633, 6.408], [7.219, 4.33, 10.098], [3.83, 3.082, 10.61], [2.081, 8.043, 5.713], [0.166, 2.857, 7.31], [4.703, 9.292, 6.303], [2.947, 4.245, 9.904], [6.062, 10.117, 6.815], [10.09, 9.16, 5.403], [4.132, 4.294, 12.904], [6.029, 2.026, 8.93], [2.957, 4.97, 17.408], [9.2, 10.286, 6.179], [0.952, 9.426, 9.612], [1.458, 3.767, 9.515], [1.037, 9.8, 11.18], [9.614, 5.577, 7.841], [10.225, 0.297, 11.45], [4.591, 2.99, 12.035], [9.732, 2.23, 9.656], [6.267, 6.156, 8.37], [3.594, 8.731, 15.116], [4.55, 5.86, 6.46], [2.458, -0.008, 11.578], [10.116, 6.56, 5.473], [7.469, 5.895, 6.153], [5.995, 3.833, 6.93], [8.076, 2.392, 7.388], [6.246, 0.57, 9.631], [4.732, 9.556, 12.785], [9.087, 5.544, 6.264], [9.099, 1.329, 10.839], [3.85, 4.76, 8.631], [1.064, 8.325, 11.887], [0.415, 5.538, 12.277], [5.239, 5.82, 11.02], [0.197, 6.968, 11.593], [6.465, 2.39, 7.413], [8.668, 2.574, 11.829], [0.261, 6.649, 9.993], [7.862, 6.699, 12.125], [6.813, 4.427, 20.936], [8.407, 0.565, 20.357], [5.066, 0.483, 22.519], [8.558, 1.745, 24.098], [6.667, 4.242, 16.826], [3.326, 8.561, 19.182], [5.975, 6.387, 17.119], [6.804, 2.896, 24.526], [4.963, 6.558, 15.404], [10.252, 8.64, 19.304], [10.304, 4.33, 22.995], [10.063, 2.03, 20.165], [5.065, 5.733, 22.513], [10.311, 0.454, 24.472], [1.554, 0.488, 22.514], [5.06, 6.992, 24.095], [3.223, 1.699, 20.665], [1.842, 4.784, 18.633], [10.313, 8.146, 24.524], [8.561, 8.461, 22.711], [5.063, 8.46, 22.706], [6.757, 10.05, 20.899], [3.152, 0.904, 15.994], [5.059, 1.745, 24.098], [6.934, 1.57, 19.39], [1.893, 5.839, 20.457], [5.628, 1.162, 16.748], [5.061, 5.073, 20.076], [8.795, 4.493, 18.572], [1.555, 1.745, 24.096], [10.488, 4.797, 20.589], [1.555, 3.212, 22.705], [1.557, 6.996, 24.091], [4.387, 10.454, 18.594], [1.956, 5.283, 14.406], [10.607, 3.57, 18.831], [6.814, 0.454, 24.469], [5.058, 3.207, 22.703], [3.307, 5.703, 24.457], [10.311, 9.582, 22.998], [8.554, 5.738, 22.514], [3.306, 4.326, 22.992], [8.555, 3.211, 22.707], [1.549, 5.736, 22.511], [8.21, 2.25, 17.072], [1.533, 2.03, 18.496], [4.953, 8.187, 17.706], [5.327, 8.156, 14.074], [3.769, 6.792, 20.078], [3.308, 8.143, 24.523], [3.581, 9.618, 20.86], [4.915, 0.738, 20.382], [1.481, 7.631, 19.656], [6.808, 5.703, 24.471], [7.977, 6.448, 16.467], [6.808, 8.145, 24.528], [10.663, 4.384, 13.846], [6.814, 9.578, 23.0], [8.566, 0.487, 22.516], [1.386, 1.035, 20.491], [8.31, 5.595, 20.183], [6.806, 4.33, 22.997], [10.226, 9.952, 20.914], [10.306, 2.897, 24.524], [3.308, 0.454, 24.465], [8.56, 6.993, 24.099], [3.307, 2.894, 24.523], [3.168, 3.709, 16.47], [1.467, 10.104, 19.103], [1.56, 8.462, 22.701], [10.304, 5.704, 24.467], [3.311, 9.578, 22.998], [6.026, 9.345, 15.543], [10.771, 0.477, 16.386], [3.28, 4.464, 20.923], [10.271, 7.835, 17.446], [2.853, 2.664, 14.788], [10.438, 3.753, 16.838], [1.794, 0.528, 17.324], [8.7, 4.352, 16.31], [9.071, 7.387, 20.111], [0.874, 7.786, 14.909], [2.651, 9.255, 17.268], [8.903, 10.106, 18.619], [2.564, 6.968, 14.965], [8.829, 3.548, 14.667], [3.717, 6.916, 13.091], [2.477, 6.388, 16.746], [4.552, 9.831, 16.618], [9.876, 5.693, 15.229], [9.609, 7.568, 15.803], [5.123, 3.21, 19.062], [6.331, 2.524, 17.778], [8.741, 9.164, 15.426], [1.185, 2.725, 13.742], [6.608, 6.201, 19.15], [8.712, 0.316, 16.628], [4.406, 5.372, 18.033]]}, "run_times": ["melt and quench of 2 cells with the learned potential PET-MAD, 64 runs (170 atoms): 2,376 to 5,275 s each on 4 vCPUs (AMD EPYC, Intel Xeon).", "r²SCAN relaxation, 128 runs (170 atoms): 103 to 959 s each on 16 vCPUs (AMD EPYC, Intel Xeon).", "HSE06 single point, 4 runs (170 atoms): 453 to 756 s each on 16 vCPUs (AMD EPYC, Intel Xeon)."]}